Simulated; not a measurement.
{"material": "amorphous Si₆₆C₃₄ at 2.531 g/cm³", "nominal_atomic_percent": {"C": 34.0, "Si": 66.0}, "how_its_cells_were_made": "Learned potentials (NEPs) cooled 6 melts of about 100 atoms (starting temperature 3100 to 3700 K) at 7.1 to 110 K/ps, at the stated density. Of several coolings of each, the amorphous one of lowest energy was annealed by the learned potential PET-MAD. The amorphous ones were 1 from NEP89 and 5 from the NEP fitted to PBEsol. VASP, in r²SCAN+rVV10 without spin, then relaxed each glass's atoms at 0 K. Springs hindered gas molecules from forming while it was hot. The density is an input. So fast a quench leaves far more dangling bonds than a real film has, and the composition may really crystallise or unmix.", "cell": "Number 4 of 6. One cell's values scatter about the glass's.", "atoms_in_the_cell": {"C": 34, "Si": 66}, "structure": {"method": "A learned potential's quench, last relaxed in r²SCAN+rVV10 by our DFT code.", "cubic_cell_side_angstrom": 11.406, "positions_angstrom": {"C": [[9.56, 1.07, 3.11], [2.79, 0.43, 1.07], [4.51, 0.84, 5.93], [10.85, 2.5, 0.06], [2.6, 4.92, 3.1], [6.88, 2.02, 9.4], [8.18, 3.75, 0.24], [1.37, 0.39, 5.95], [9.81, 4.11, 3.94], [5.54, 1.6, 0.5], [2.4, 3.38, 5.45], [6.45, 0.1, 3.38], [2.61, 3.51, 0.51], [3.95, 2.14, 3.11], [6.21, 10.49, 9.88], [10.9, 8.12, 1.15], [9.1, 11.07, 9.17], [2.04, 9.11, 1.36], [3.5, 10.39, 3.76], [5.26, 9.99, 1.11], [9.61, 3.06, 8.74], [0.82, 2.4, 2.75], [10.06, 5.88, 10.34], [0.26, 9.55, 3.98], [11.11, 11.17, 1.42], [8.18, 8.67, 11.36], [3.05, 9.79, 10.13], [1.51, 6.87, 10.76], [11.36, 5.19, 1.62], [8.4, 6.37, 1.96], [8.81, 9.5, 2.79], [5.25, 7.71, 10.81], [3.86, 1.0, 9.48], [8.04, 0.53, 0.47]], "Si": [[3.61, 4.88, 4.73], [2.32, 3.06, 3.59], [4.17, 9.02, 4.96], [10.24, 10.61, 3.0], [0.84, 6.44, 5.37], [3.81, 1.97, 1.19], [8.49, 1.48, 8.55], [7.21, 2.23, 11.3], [3.32, 7.18, 8.0], [2.82, 1.74, 6.38], [11.35, 6.52, 0.24], [3.48, 10.24, 1.86], [8.0, 10.49, 10.62], [6.28, 7.98, 4.56], [6.92, 3.16, 4.55], [5.54, 0.84, 10.01], [0.91, 4.19, 6.34], [3.12, 6.98, 5.69], [10.65, 2.43, 3.84], [1.05, 5.96, 3.05], [11.36, 8.66, 5.69], [1.65, 10.88, 4.21], [9.52, 7.97, 7.04], [6.98, 5.61, 8.14], [9.7, 3.81, 10.57], [0.91, 10.34, 7.26], [9.77, 1.07, 1.15], [1.23, 0.64, 2.17], [9.11, 8.16, 1.57], [7.73, 6.67, 6.05], [0.69, 3.45, 1.2], [7.93, 1.15, 4.05], [4.83, 9.57, 10.73], [2.28, 8.4, 11.12], [5.21, 6.21, 0.62], [1.63, 5.94, 9.19], [9.65, 5.03, 2.42], [2.89, 9.53, 8.25], [3.61, 4.78, 1.52], [6.62, 6.87, 2.49], [5.9, 3.3, 8.36], [3.55, 2.51, 8.57], [11.34, 2.68, 7.97], [11.0, 10.93, 9.37], [5.54, 7.39, 8.94], [0.18, 9.73, 0.37], [5.08, 3.72, 3.26], [8.76, 0.58, 6.28], [8.39, 6.89, 10.39], [0.58, 1.6, 10.13], [2.19, 3.67, 10.04], [6.43, 8.49, 0.78], [7.45, 5.4, 0.46], [4.62, 0.55, 4.04], [5.84, 2.13, 6.32], [10.63, 6.19, 8.52], [6.36, 0.2, 1.45], [8.54, 10.04, 7.63], [2.62, 0.24, 10.57], [0.82, 8.3, 2.52], [7.25, 9.8, 3.56], [9.17, 4.51, 7.62], [4.54, 10.47, 6.83], [11.1, 1.41, 5.98], [8.62, 4.55, 5.29], [6.29, 9.66, 8.18]]}}, "density": {"method": "It's an input.", "g_per_cm3": 2.53}, "pressure": {"method": "The static pressure at that density, in r²SCAN+rVV10 by our DFT code.", "known_error": "It was within 1.5 GPa of VASP's in 19 films. It depends on the quench, and isn't a prediction of a deposited film's stress.", "gpa": -6.7}, "thermal_conductivity": {"method": "Calculated by the harmonic theory of Allen and Feldman, in r²SCAN+rVV10 without spin, by our plane-wave PAW DFT code. That relaxed the cell's atoms again at its volume, to 0.003 eV/Å, and found its force constants by perturbation theory, at 500 eV and the k-point (¼, ¼, ¼). They were interpolated to 4×4×4 wavevectors. The long-ranged forces of the Born charges are left out in this cell, where the filled and empty levels at that k-point, which may be a defect's, lie within 0.5 eV, and the levels there are smeared by 0.05 eV. A mode's diffusivity sums its couplings to the others by the heat flux, and we gave that sum's delta function a Gaussian's standard deviation of 1.3 meV, which is four spacings of the lower half of the modes. The modes have Bose–Einstein statistics, and the structure is frozen at every temperature. Anharmonicity, the long free paths of sound waves, any electrons' heat and a film's interfaces are left out.", "known_error": "It failed its check, and can read far too low. For 17 films of silicon nitride, silicon and carbon at room temperature, it gave a median 0.7 of the measured value, and 0.4 to 1.0 for eight in ten. It told them apart no better than one constant does. Hydrogenated silicon came out at a third of the measured value, and a bulk diamond-like carbon at under a tenth. Three carbon films read 0.8 to 1.5 at room temperature, and 0.4 to 0.9 at 100 K.", "cautions": ["Some of these results are doubtful; see the notes after them."], "at_300_k_w_per_m_k": 0.901, "along_x_y_and_z_at_300_k_w_per_m_k": [0.942, 0.953, 0.808], "by_temperature_w_per_m_k": {"100 K": 0.438, "150 K": 0.641, "200 K": 0.769, "250 K": 0.849, "300 K": 0.901, "400 K": 0.961, "500 K": 0.993, "600 K": 1.01}, "notes_on_the_results": {"cautions": ["In this cell, halving or doubling the Gaussian changes the value at 100 K by 17%."]}}, "run_times": ["r²SCAN+rVV10 relaxation, perturbation theory and Allen–Feldman sums in our DFT code (100 atoms): 501 s on 16 vCPUs (AMD EPYC)."]}